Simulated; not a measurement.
{"material": "amorphous SiO₂/largely crystalline HfO₂ with an oxide layer of 75% Ta and 25% Al", "family": "dipole layers between amorphous silica and largely crystalline hafnia", "design": {"dopant": "Al", "codopant": "Ta", "share": 75}, "added_cations_1e14_per_cm2": {"Al": 1.81, "Ta": 5.44}, "method": "Learned potentials made this structure. NEP89 quenched the two films, and PET-MAD relaxed them, and then, with every mass set to 25 u, melted the middle of the stack at 5000 K, held it at 3200 K for 4.5 ps, cooled it to 1400 K in 9 ps and then to 100 K, and relaxed it. r²SCAN at 500 eV (PAW, Γ point, dipole correction) then relaxed it for up to 12 steps, towards 0.12 eV/Å. Atoms tagged 0 stayed where the potentials put them, and those tagged 2 moved as one body. The undoped stacks' and crystalline oxides' values were calculated beforehand in the DFT code, with the same PAW files. A threshold shift is the vacuum step of a blank, which is the same stack with a layer of HfO₂, less this stack's.", "check_against_measurements": "This method missed its check: for six elements, differences between mean shifts were 0.32 V off, where 0.25 was allowed and predicting no change gives 0.44. That supports a large change's direction, and not its size. The other quantities are unchecked. Measured with Al alone, in other stacks: +40 mV for each 10¹⁴/cm² (Suarez-Segovia et al., IEEE Electron Device Letters), and +0.12 V for 0.56 nm of its oxide (Zheng et al., IEEE Transactions on Electron Devices, 2022).", "limits": "There is no silicon channel, gate metal or fixed charge, and the layer was put at the interface by hand. The potentials have no explicit long-range electrostatics. PET-MAD's energies favour large dipoles more than r²SCAN's do, so it probably exaggerates differences between layers. The slab's free faces can set its gap. The melt's height is fixed by an assumed volume for each oxide, which the added thickness mostly repeats.", "note": "This is one small glass. Its step scatters from glass to glass by 0.6 to 1.2 V, depending on the layer, so only the mean of many is a prediction. A state's shares are as the DFT code divides it among the atoms, and another division would give other shares.", "zero_of_the_shifts": "The blank only adds HfO₂ to HfO₂, which should shift nothing, yet its vacuum step lies 0.26 ± 0.05 V from that of the stack with no layer, for an unknown cause. So the zero of these shifts is unsure by about that much, and those from the blank were mostly more negative than the measured ones.", "threshold_shift_of_all_cells_V": {"mean": 0.017, "standard_error": 0.079, "cells": 126, "mean_from_the_stack_with_no_layer": 0.278}, "r2SCAN": {"vacuum_step_hafnia_less_silica_eV": -1.467, "slab_gap_eV": 3.897, "highest_filled_state_shares": {"O": 0.95, "Si": 0.01, "Hf": 0.03, "Ta": 0.01, "Al": 0.0}, "lowest_empty_state_shares": {"O": 0.34, "Si": 0.01, "Hf": 0.07, "Ta": 0.58, "Al": 0.0}, "threshold_shift_V": -0.31, "largest_force_left_eV_per_angstrom": 0.229, "dopants": {"Al": {"effective_coordination_number": 4.2, "oxygen_bond_angstrom": 1.809, "share_of_its_oxygens_on_Si": 0.33, "share_of_its_oxygens_on_Hf": 0.44}, "Ta": {"effective_coordination_number": 5.05, "oxygen_bond_angstrom": 1.94, "share_of_its_oxygens_on_Si": 0.44, "share_of_its_oxygens_on_Hf": 0.44}}, "Si_O_Si_bridges": 40, "oxygens_on_one_Si": 16, "O_O_bonds": 0}, "structure_from_the_learned_potentials": {"cell_angstrom": [10.5, 10.5, 30.0], "elements": "O O Si O Si Si Si O O O O Si O O O O O O O Si O Si O Si O Si Si O O Si O Si O O O O O Si O O Si O Si Si O O Si O O O O Si Si O O O Si O Si O O O O O O O O Si O Si Si O O O O O Hf O O Hf Hf Hf O O Hf O O O O O Hf O O Hf Hf Hf Hf O O O O O Hf O Hf O O O Hf O O O O O O O Hf Hf Hf Hf Hf O Hf Hf O O O O O O Hf O O Hf O O O Hf O O Hf O O O O O O O O Ta Ta Al O O O O O Ta O Ta O O Ta O Ta O O O Al O", "tags": "10101110010010010110101010010010010000111011101000000100111001110110001011212111111121122221121212111121122121122222111111212111111121111221111111111111111111111111111111", "positions_angstrom": [[3.706, 1.361, 10.124], [4.858, 1.587, 7.743], [4.917, 6.85, 9.652], [4.294, 5.002, 6.821], [7.936, 2.757, 14.554], [5.61, 1.985, 16.25], [1.38, 0.29, 12.54], [9.667, 4.363, 6.226], [8.791, 8.791, 8.369], [7.954, 3.516, 13.157], [9.619, 6.216, 7.889], [8.195, 3.984, 6.847], [4.019, 6.127, 10.812], [8.882, 0.385, 5.274], [7.023, 5.058, 6.49], [9.41, 4.978, 10.466], [2.601, 3.229, 6.01], [5.365, 8.216, 13.066], [8.908, 2.513, 10.733], [2.325, 1.642, 6.111], [6.274, 8.906, 15.807], [7.65, 1.052, 6.12], [0.656, 1.215, 11.416], [9.894, 7.629, 8.626], [5.424, 10.446, 11.6], [5.708, 5.776, 7.078], [1.197, 8.036, 6.35], [2.161, 5.681, 18.156], [0.794, 8.129, 7.947], [0.125, 5.529, 6.795], [5.628, 8.079, 10.383], [8.999, 10.402, 8.375], [2.305, 1.253, 7.714], [9.997, 6.586, 12.477], [0.942, 1.291, 5.368], [7.701, 0.554, 7.672], [5.988, 5.991, 8.666], [3.509, 1.893, 8.62], [7.587, 8.802, 11.818], [7.337, 6.107, 12.657], [2.711, 5.998, 11.781], [0.524, 9.231, 5.497], [6.006, 8.927, 11.704], [4.11, 0.915, 11.644], [2.976, 10.278, 15.925], [8.339, 3.732, 8.443], [10.417, 6.08, 10.969], [3.242, 3.494, 8.63], [4.696, 9.592, 7.186], [5.389, 7.23, 6.417], [7.774, 2.646, 6.068], [4.857, 0.524, 6.485], [4.173, 8.086, 7.094], [6.949, 4.201, 10.873], [3.883, 7.493, 8.588], [3.593, 0.827, 5.502], [8.332, 3.85, 10.075], [2.894, 10.46, 12.184], [6.874, 4.58, 12.492], [1.544, 5.079, 7.455], [6.196, 0.616, 5.587], [8.954, 0.585, 12.632], [8.259, 1.052, 18.019], [10.09, 7.46, 10.196], [0.556, 6.672, 5.729], [9.23, 0.183, 9.929], [1.441, 5.632, 10.822], [10.387, 0.167, 5.854], [2.803, 8.039, 6.234], [2.924, 4.26, 7.225], [9.536, 1.126, 11.19], [10.269, 0.291, 7.465], [5.154, 2.7, 21.435], [8.525, 0.94, 22.002], [6.177, 4.475, 22.902], [4.406, 8.506, 17.943], [1.902, 6.221, 23.879], [5.122, 6.26, 21.281], [2.075, 2.979, 14.541], [1.631, 6.25, 20.05], [0.193, 5.974, 17.0], [5.429, 7.311, 19.261], [3.403, 4.241, 19.932], [8.635, 7.888, 21.884], [9.587, 0.972, 23.656], [7.968, 2.701, 20.452], [1.187, 7.838, 17.214], [6.176, 0.974, 22.909], [8.373, 2.722, 24.003], [3.232, 7.973, 23.84], [7.065, 6.227, 22.284], [3.616, 7.593, 15.447], [0.853, 4.395, 20.555], [1.902, 9.718, 23.882], [4.147, 7.979, 22.066], [7.066, 2.723, 22.284], [1.978, 2.719, 19.853], [8.371, 6.216, 23.999], [8.742, 6.353, 16.897], [0.35, 0.476, 20.427], [6.984, 8.383, 18.39], [0.32, 3.997, 16.774], [9.589, 4.473, 23.644], [10.33, 2.571, 19.128], [9.499, 2.594, 17.057], [3.228, 0.97, 23.83], [0.151, 2.714, 22.94], [2.615, 2.691, 17.822], [7.066, 9.724, 22.287], [8.607, 4.683, 21.853], [2.64, 6.176, 21.977], [8.371, 9.718, 24.009], [0.15, 6.22, 22.943], [0.15, 9.718, 22.952], [6.175, 7.974, 22.91], [0.862, 4.468, 24.716], [4.134, 4.42, 21.933], [4.166, 0.979, 21.976], [7.182, 5.136, 16.968], [9.363, 4.245, 19.956], [3.751, 4.42, 17.599], [5.691, 3.361, 17.147], [9.588, 7.973, 23.652], [8.882, 7.937, 19.763], [3.23, 4.474, 23.828], [0.518, 9.417, 12.693], [3.049, 0.986, 20.209], [2.722, 9.645, 22.042], [0.503, 9.128, 15.278], [5.386, 5.747, 18.115], [2.13, 1.637, 15.953], [5.154, 9.677, 21.364], [0.862, 0.973, 24.726], [8.981, 0.97, 19.963], [7.322, 6.613, 20.161], [2.156, 7.237, 12.725], [0.654, 6.348, 15.061], [1.901, 2.719, 23.877], [0.861, 7.967, 24.724], [7.904, 9.744, 20.356], [1.799, 9.719, 20.164], [9.208, 1.811, 14.934], [0.594, 8.057, 20.311], [2.664, 2.761, 21.987], [4.164, 2.046, 15.53], [8.369, 4.04, 18.24], [0.325, 0.933, 16.755], [8.54, 10.031, 15.774], [8.151, 3.795, 15.789], [2.929, 8.71, 16.888], [9.704, 10.378, 14.264], [8.359, 7.481, 12.605], [0.992, 0.822, 14.055], [2.931, 4.789, 12.798], [6.291, 6.123, 15.398], [10.053, 6.121, 19.208], [1.826, 9.886, 18.184], [3.78, 3.601, 13.982], [5.506, 4.34, 13.298], [0.595, 7.682, 13.815], [3.361, 7.784, 20.116], [3.778, 4.667, 15.667], [7.395, 9.894, 17.238], [9.145, 8.362, 13.914], [5.407, 7.634, 14.863], [6.591, 1.957, 14.936], [9.381, 9.214, 18.162], [4.159, 2.147, 12.668], [0.288, 9.585, 17.137], [5.915, 0.628, 17.103]]}, "structure_after_r2SCAN": {"cell_angstrom": [10.5, 10.5, 30.0], "elements": "O O Si O Si Si Si O O O O Si O O O O O O O Si O Si O Si O Si Si O O Si O Si O O O O O Si O O Si O Si Si O O Si O O O O Si Si O O O Si O Si O O O O O O O O Si O Si Si O O O O O Hf O O Hf Hf Hf O O Hf O O O O O Hf O O Hf Hf Hf Hf O O O O O Hf O Hf O O O Hf O O O O O O O Hf Hf Hf Hf Hf O Hf Hf O O O O O O Hf O O Hf O O O Hf O O Hf O O O O O O O O Ta Ta Al O O O O O Ta O Ta O O Ta O Ta O O O Al O", "tags": "10101110010010010110101010010010010000111011101000000100111001110110001011212111111121122221121212111121122121122222111111212111111121111221111111111111111111111111111111", "positions_angstrom": [[3.826, 1.386, 10.094], [4.858, 1.587, 7.743], [5.02, 6.941, 9.615], [4.294, 5.002, 6.821], [8.589, 2.835, 14.475], [6.237, 1.884, 16.007], [1.74, 0.095, 12.283], [9.667, 4.363, 6.226], [8.791, 8.791, 8.369], [8.488, 3.756, 13.172], [9.619, 6.216, 7.889], [8.195, 3.984, 6.847], [4.332, 6.217, 10.89], [8.882, 0.385, 5.274], [7.023, 5.058, 6.49], [9.963, 4.795, 10.221], [2.601, 3.229, 6.01], [5.82, 8.307, 12.901], [9.141, 2.502, 10.737], [2.325, 1.642, 6.111], [6.985, 8.694, 15.486], [7.65, 1.052, 6.12], [0.945, 1.044, 11.2], [9.894, 7.629, 8.626], [5.814, 10.528, 11.388], [5.708, 5.776, 7.078], [1.197, 8.036, 6.35], [2.904, 5.406, 18.017], [0.794, 8.129, 7.947], [0.125, 5.529, 6.795], [5.796, 8.208, 10.191], [8.999, 10.402, 8.375], [2.305, 1.253, 7.714], [10.257, 6.424, 12.374], [0.942, 1.291, 5.368], [7.701, 0.554, 7.672], [5.988, 5.991, 8.666], [3.509, 1.893, 8.62], [7.925, 8.778, 11.466], [7.594, 6.33, 12.847], [3.025, 5.977, 11.805], [0.524, 9.231, 5.497], [6.337, 8.982, 11.508], [4.447, 0.896, 11.518], [3.629, 9.984, 15.484], [8.339, 3.732, 8.443], [10.737, 6.012, 10.86], [3.242, 3.494, 8.63], [4.696, 9.592, 7.186], [5.389, 7.23, 6.417], [7.774, 2.646, 6.068], [4.857, 0.524, 6.485], [4.173, 8.086, 7.094], [7.445, 4.484, 10.932], [3.883, 7.493, 8.588], [3.593, 0.827, 5.502], [8.66, 3.862, 10.038], [3.285, 10.354, 12.013], [7.309, 4.722, 12.559], [1.544, 5.079, 7.455], [6.196, 0.616, 5.587], [9.293, 0.548, 12.561], [8.884, 0.754, 17.886], [10.132, 7.379, 10.195], [0.556, 6.672, 5.729], [9.306, 0.185, 9.899], [1.8, 5.765, 10.749], [10.387, 0.167, 5.854], [2.803, 8.039, 6.234], [2.924, 4.26, 7.225], [9.806, 1.093, 11.108], [10.269, 0.291, 7.465], [6.092, 2.186, 21.158], [9.509, 0.38, 21.716], [7.104, 3.949, 22.632], [5.149, 8.368, 17.729], [2.83, 5.696, 23.608], [6.011, 5.738, 21.09], [2.578, 2.754, 14.484], [2.461, 5.783, 19.942], [1.023, 5.708, 16.951], [6.204, 7.168, 19.048], [4.285, 3.779, 19.687], [9.579, 7.282, 21.596], [10.515, 0.447, 23.386], [8.945, 2.13, 20.236], [2.1, 7.554, 16.777], [7.103, 0.449, 22.639], [9.301, 2.197, 23.733], [4.159, 7.447, 23.57], [7.992, 5.701, 22.013], [4.595, 7.232, 15.193], [1.774, 3.81, 20.342], [2.83, 9.193, 23.612], [5.09, 7.452, 21.848], [7.993, 2.198, 22.014], [2.771, 2.09, 19.638], [9.299, 5.691, 23.729], [9.564, 6.329, 17.3], [1.493, 0.211, 20.176], [7.72, 8.239, 18.109], [1.003, 3.769, 16.682], [10.517, 3.947, 23.373], [11.139, 2.073, 18.815], [10.176, 2.35, 16.884], [4.155, 0.445, 23.559], [1.078, 2.189, 22.67], [3.35, 2.323, 17.633], [7.993, 9.199, 22.017], [9.493, 4.174, 21.6], [3.563, 5.687, 21.739], [9.298, 9.193, 23.739], [1.077, 5.694, 22.673], [1.077, 9.193, 22.681], [7.102, 7.449, 22.64], [1.79, 3.942, 24.446], [5.066, 3.901, 21.646], [5.095, 0.465, 21.695], [7.969, 5.056, 17.076], [10.282, 3.704, 19.776], [4.515, 4.116, 17.543], [6.356, 3.16, 17.016], [10.515, 7.447, 23.382], [9.727, 7.456, 19.347], [4.157, 3.949, 23.558], [0.853, 9.247, 12.488], [4.096, 0.472, 19.89], [3.67, 9.157, 21.774], [0.939, 8.944, 15.102], [6.068, 5.554, 17.969], [2.839, 1.349, 15.801], [6.112, 9.107, 21.018], [1.79, 0.447, 24.455], [9.974, 0.373, 19.67], [8.068, 6.302, 19.811], [2.477, 7.14, 12.824], [0.796, 6.125, 14.973], [2.829, 2.194, 23.606], [1.788, 7.441, 24.453], [8.84, 9.201, 20.152], [2.826, 9.249, 19.819], [9.835, 1.815, 14.752], [1.551, 7.666, 19.989], [3.6, 2.193, 21.716], [4.807, 1.904, 15.279], [9.125, 3.732, 18.166], [1.0, 0.686, 16.496], [9.134, 10.001, 15.642], [8.86, 3.745, 15.782], [3.801, 8.432, 16.477], [10.192, 10.33, 14.096], [8.773, 7.57, 12.316], [1.45, 0.663, 13.8], [3.252, 4.692, 12.724], [7.227, 5.94, 15.45], [10.965, 5.625, 19.191], [2.678, 9.621, 17.845], [4.191, 3.53, 13.892], [5.919, 4.418, 13.275], [0.852, 7.506, 13.784], [4.248, 7.353, 19.891], [4.286, 4.461, 15.597], [7.904, 9.786, 17.004], [9.474, 8.35, 13.724], [6.347, 7.322, 14.504], [7.263, 1.966, 14.752], [10.361, 9.074, 18.126], [4.574, 2.124, 12.536], [1.111, 9.362, 16.921], [6.45, 0.473, 16.806]]}, "run_times": ["melt and quench of 2 cells with the learned potential PET-MAD, 64 runs (170 atoms): 2,696 to 5,265 s each on 4 vCPUs (AMD EPYC, Intel Xeon).", "r²SCAN relaxation, 128 runs (170 atoms): 122 to 1,030 s each on 16 vCPUs (AMD EPYC, Intel Xeon).", "HSE06 single point, 4 runs (170 atoms): 577 to 1,175 s each on 16 vCPUs (Intel Xeon)."]}